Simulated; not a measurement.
{"film": "amorphous In–Zn oxide (In:Zn = 1:2)", "defect": "one added H", "method": "Plane-wave PAW DFT in VASP 6.6.1, with the potentials In_d, Ga_d_GW, Zn, O and H, at 450 eV, in a periodic amorphous cell of about 72 metal atoms, made self-consistent at the one k-point (¼, ¼, ¼). Each run begins with a rough one in PBEsol, which in a charged cell gives a BRMIX warning, as it starts from neutral atoms. Every run is a single point at a structure that r²SCAN relaxed in our DFT code, in a cell that a learned potential had quenched. A defect's structure is a minimum from a search about one site. It needn't be the lowest there, nor its charge the stable one. The cell has one defect for about 100 O, and a uniform background cancels any charge. Its O are matched to the perfect film's by the least movement, which also names any vacant site, and a distance from the defect is from the nearest of that site and its H. r²SCAN and LAK are meta-GGAs, and HSE06 is a screened hybrid. A quadrupole coupling, as NMR sees it, is C_Q = eQV_zz/h, where V_zz is the largest principal value in size of the electric field gradient at the nucleus, with the atoms at rest and no spin. η is that tensor's asymmetry, from 0 to 1, and near 1 the sign of C_Q means little. Q is 2.85783 for ²H, −25.58 for ¹⁷O, 772 for ¹¹⁵In, 107 for ⁷¹Ga and 122 for ⁶⁷Zn, in mb (Pyykkö, Mol. Phys. 116, 1328, 2018), the last good to 8%. The cores are frozen, so their polarisation is left out. The atoms described are any H, any hydroxyl's O, the nearest metal to any H on metal and, where electrons are trapped, the nearby metal or pair of metals whose spheres gain most s electrons in r²SCAN. Beside an H, those must also match the metals that hold the electrons in our DFT code. If that leaves no O or no metal, the most changed one is added, which is that within 4 Å whose 1s level the defect moves most, up or down. In, Ga and Zn count as bonded to O within 2.65, 2.35 and 2.5 Å, and to H within 2.45, 2.2 and 2.25, and H to O within 1.3.", "film's_making": "The film is modelled by 7 cubic, periodic and stoichiometric cells of 156 atoms, with no surface and no hydrogen of their own. A learned potential cooled each from a melt, at 10 K/ps from 1,900 to 700 K, at no pressure. 1 more of this film's cells was dropped for beginning to crystallise. r²SCAN relaxed the cells to zero pressure, though a cube keeps a shear stress of about 1 GPa, and aged them: it put a vacancy (neutral, and +2) or a proton at each O, or a hydride beside each metal atom, relaxed, undid that and relaxed again, and kept any form that was over 0.04 eV lower with no O–O or metal–metal bond. A wider search can still find lower ones. A sputtered or ALD film isn't made so, and its structure may differ.", "known_errors": "Against PySCF's r²SCAN with all electrons in 11 small molecules, the gradients at In, Ga and Zn were on average 10 to 12% too small with the usual potentials, and 2 to 4% with semicore ones, which free the next s and p shells. With either they were about 4% too small at O, and 3% too large at H. In four cells of amorphous InGaZnO₄, semicore potentials raised In's by 10%, Ga's by 9% and Zn's by 4%. No value here is corrected for that. In five defects' cells with the usual potentials, a cutoff of 600 eV or four k-points moved an element's in r²SCAN by under 1% on average. No larger cell was tried, and no second code has repeated a film.", "lab_check": "Against seven measured couplings of Zn, Ga and O in crystalline oxides and hydroxides, r²SCAN's median miss was 20%, which misses our bar of 15%, LAK's 20% and HSE06's 18%. r²SCAN's were 20 to 26% too small at three Ga, 43% at the one Zn, and up to 17% too large at three O. With semicore potentials, which we tried afterwards, its median miss was 18%. We found none at In or H, or in a film.", "series": "Quadrupole couplings: added H atoms in amorphous In–Zn oxide (In:Zn = 1:2)", "cell": {"name": "cell 5, site 81", "atoms_with_no_defect": "In24 Zn48 O84", "side_Å": 12.48, "film's_density_g/cm³": 6.17}, "charge": "−1", "hydrogen_is": "H on metal", "atoms_within_4_Å_of_the_defect_or_described_below,_by_their_numbers_in_this_cell,_xyz_in_Å": "H 156: 0.00 0.00 0.00; Zn 31: 1.50 0.65 0.33; Zn 24: -1.14 1.48 -0.59; In 19: -0.35 -1.78 -0.76; O 151: -1.43 0.06 -1.86; O 88: 1.97 -1.26 -0.65; O 81: -1.01 -1.81 1.40; O 92: 1.05 0.62 2.28; O 122: -1.45 1.65 1.36; O 147: 0.68 2.41 -0.63; In 4: -1.08 0.04 2.59; Zn 57: 1.89 -0.95 -2.59; O 97: 0.15 -1.87 -2.93; O 139: -3.50 -0.59 0.50; O 117: 2.04 1.12 -2.76; O 76: 3.32 1.42 0.23; O 89: -2.38 -2.59 -1.06; In 15: -3.41 -0.69 -1.56; O 85: 0.30 -3.79 -0.52; O 98: -2.29 3.11 -0.79; Zn 53: 1.16 2.95 -2.43", "about_this_form": ["In r²SCAN this form's highest filled level lies over the conduction edge or within 0.3 eV of it, so in a larger cell the band may take its electrons.", "This form came from a search for H on metal, which usually isn't the lowest at this charge: in r²SCAN a hydroxyl beside a metal–metal bond is often lower."], "nuclei": [{"nucleus": "²H of atom 156", "is": "an H on metal", "neighbours_(and_how_many_O_each_metal_has)": "Zn at 1.67 Å (4 O), Zn at 1.96 Å (4 O), In at 1.96 Å (6 O); nearest O at 2.34 and 2.43 Å", "C_Q_MHz": {"r²SCAN": 0.045, "LAK": 0.046, "HSE06": 0.046}, "η": {"r²SCAN": 0.78, "LAK": 0.79, "HSE06": 0.8}}, {"nucleus": "¹⁷O of atom 88", "is": "the most changed O within 4 Å", "neighbours_(and_how_many_O_each_metal_has)": "Zn at 1.96 Å (4 O), In at 2.06 Å (5 O), Zn at 2.20 Å (4 O), In at 2.38 Å (6 O)", "from_the_defect_Å": 2.43, "in_the_perfect_film": "Zn at 2.04 Å (4 O), Zn at 2.05 Å (4 O), In at 2.13 Å (4 O), In at 2.28 Å (6 O)", "moved_from_there_Å": 0.33, "in_the_perfect_film_in_r²SCAN": {"C_Q_MHz": -2.79, "η": 0.64}, "C_Q_MHz": {"r²SCAN": -3.72, "LAK": -3.46, "HSE06": -4.02}, "η": {"r²SCAN": 0.38, "LAK": 0.41, "HSE06": 0.31}}, {"nucleus": "⁶⁷Zn of atom 31", "is": "the nearest metal to an H on metal", "neighbours": "O at 1.98, 1.99, 2.17 and 2.20 Å; H at 1.67 Å; nearest metal Zn at 2.92 Å", "from_the_defect_Å": 1.67, "in_the_perfect_film": "O at 1.94, 1.98, 2.03 and 2.05 Å; nearest metal Zn at 2.97 Å", "moved_from_there_Å": 0.13, "in_the_perfect_film_in_r²SCAN": {"C_Q_MHz": -11.9, "η": 0.65}, "C_Q_MHz": {"r²SCAN": -19.3, "LAK": -20.4, "HSE06": -20.9}, "η": {"r²SCAN": 0.74, "LAK": 0.73, "HSE06": 0.71}}], "other_atoms_within_4_Å": {"columns": "the atom (and its neighbours), its distance from the defect in Å, C_Q in MHz in the perfect film in r²SCAN, the same here in r²SCAN, LAK and HSE06, and η here in r²SCAN", "rows": ["Zn 24 (4 O and 1 H, was 4 O) 1.96 -21.9 -18.5 -18.8 -19.2 0.55", "In 19 (6 O and 1 H, was 6 O) 1.96 111 -94 -96 -101 0.69", "O 151 (In3Zn) 2.34 1.29 2.26 2.21 2.36 0.77", "O 81 (In4) 2.50 1.88 -1.39 -1.38 -1.47 0.67", "O 92 (In2Zn2) 2.58 1.78 -1.65 -1.65 -1.70 0.60", "O 122 (In2Zn) 2.58 4.26 4.04 3.66 4.30 0.53", "O 147 (InZn3) 2.58 -3.15 -2.87 -2.71 -3.09 0.96", "In 4 (6 O) 2.81 -95 -99 -99 -103 0.55", "Zn 57 (4 O) 3.34 17.4 13.1 13.3 13.5 0.88", "O 97 (In2Zn2) 3.48 2.62 2.33 2.26 2.38 0.53", "O 139 (In2Zn) 3.58 4.61 4.46 4.14 4.72 0.21", "O 117 (Zn4) 3.61 2.82 2.89 2.74 3.00 0.86", "O 76 (Zn4) 3.62 1.93 2.03 1.91 2.09 0.77", "O 89 (In3Zn) 3.68 -2.42 -2.67 -2.56 -2.73 0.47", "In 15 (6 O) 3.81 -158 -123 -123 -131 0.86", "O 85 (In3) 3.84 4.94 5.08 4.68 5.41 0.28", "O 98 (InZn3) 3.94 1.67 1.87 1.73 1.97 0.70", "Zn 53 (4 O) 3.99 21.1 19.4 19.8 19.9 0.97"]}, "run_times": ["r²SCAN ground state, with core levels and field gradients, in VASP, 2 runs (156 to 157 atoms): 472 to 573 s each on 16 vCPUs (AMD EPYC).", "LAK ground state, with core levels and field gradients, in VASP (157 atoms): 644 s on 16 vCPUs (AMD EPYC).", "HSE06 ground state, with core levels and field gradients, in VASP (157 atoms): 2,184 s on 16 vCPUs (Intel Xeon)."]}